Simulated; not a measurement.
{"formula": "Ba3Ni4Ga2", "space_group": "C2/m", "property": "optical response and colour of a metal", "method": {"name": "r²SCAN", "program": "dft", "known_error": "In our tests on 21 metals, its reflectance near 633 nm missed the measured one by 4 percentage points in the median, but by 19 to 28 in copper, TiN and AuAl₂, and in an earlier test by 38 in VN."}, "notes": ["The spectrum is that of independent particles, without local fields or spin–orbit coupling. The free electrons' damping isn't calculated, but taken as 0.1 eV. The transitions between bands are smeared by 0.1 eV, and their lifetimes, which would smooth peaks and dips, are left out.", "A reflectance is a flat surface's at normal incidence, and the colour is that of its mirror reflection in daylight. They and ε are means over polarisations. The film is free-standing and has that mean ε, and the sunlight is AM1.5G. The sphere is far smaller than the wavelength, and a value for a range is a mean over photon energy.", "The lowest plasmon is taken as the first energy at which ε₁ rises through zero with an ε₂ under 2, or under 5 if that zero is sharp. The strongest peak of energy loss can lie far higher. Over 8 eV ε₁ often grazes zero, so the plasmon can be many eV wide, and another zero could have counted. Its energy hasn't been tested against measurement."], "structure": {"cell": {"a": 11.409, "b": 4.215, "c": 8.889, "beta": 100.45}, "sites": [["Ba", "2a", 0, 0, 0], ["Ba", "4i", 0.3843, 0, 0.611], ["Ni", "4i", 0.1158, 0, 0.684], ["Ni", "4i", 0.2536, 0, 0.9234], ["Ga", "4i", 0.3138, 0, 0.1997]], "relaxed_in": "r²SCAN", "starting_structure": "a calculated one from the Open Quantum Materials Database"}, "values": {"unscreened_plasma_energy_of_free_electrons_eV": 2.92, "least_unscreened_plasma_energy_over_polarisations_eV": 1.56, "polarisation_of_plasmon_and_onset": "in the direction in which the crystal conducts best", "lowest_plasmon_eV": 10.01, "interband_onset_eV": null, "reflectance_percent": {"450 nm": 50, "550 nm": 51, "633 nm": 52, "650 nm": 52}, "permittivity_at_633_nm": {"ε1": -1.7, "ε2": 14}, "interband_ε2": {"0.5 eV": 62, "0.75 eV": 34, "1 eV": 26, "1.25 eV": 21, "1.5 eV": 16, "2 eV": 14, "3 eV": 8.6, "5 eV": 4.2}, "plasmonic_quality_−ε1/ε2_at_633_nm": 0.12, "colour_CIELAB": {"L*": 77, "a*": 1, "b*": 1, "C*": 1}, "sunlight_absorbed_by_an_opaque_piece_percent": 44, "daylight_through_a_10_nm_film_percent": 33, "width_of_hyperbolic_range_eV": 0.0, "absorption_of_a_small_sphere_in_water_um2_per_um3": {"400 to 700 nm": 22, "700 to 1350 nm": 6.3}, "mean_interband_ε2_from_800_to_2500_nm": 28}, "ground_state": {"method": "r²SCAN", "program": "dft", "energy_above_hull_meV_per_atom": 69, "magnetic_order": "none"}, "notes_on_the_results": {"notes": ["The free electrons' plasma energy is 2.92 eV (3.9 along b, 2.8 at 30° from c and 1.6 at 20° from a). The plasmon is given for light polarised in the direction in which the crystal conducts best. That polarisation's ε₁ first rises through zero at 6.76 eV, but with an ε₂ of 2.5 that is too damped to count as a plasmon. With such a loss a zero counts only if its width is under a fifth of its energy, and this one's width is 2.11 eV. The lowest zero that is sharp, or has little loss, is the plasmon at 10.01 eV.", "For light polarised in the direction in which the crystal conducts best, the ε₂ of the transitions between bands is already over 1 at 0.3 eV, the lowest energy that is looked at, so no onset is given. A clear window, in which it stays under 1 just above the plasmon, is looked for only where the plasmon lies under 5 eV.", "At 633 nm, by axis, ε is −6.7 + 13i along b, −3.3 + 14i at 35° from c and 4.7 + 14i at 24° from a. Depending on the polarisation, the reflectance runs from 44 to 59%, a contrast of 15 points.", "The absorption of a small sphere of it in water has no strong, clear peak between 0.5 and 5 eV, but rises to 96 μm² per μm³ by 5 eV. The sphere's plasmon needs ε₁ near −3.5 and a small ε₂.", "From 0.3 eV, the lowest energy that is looked at, to 3.27 eV, ε₁ is negative for one polarisation and positive for another, and that is the widest of several such stretches. But to count as hyperbolic it has to be larger in size than ε₂ in both, and no such range is 0.05 eV wide. Within that stretch it comes nearest at 1.40 eV, where ε is −13 + 19i along b and 8.2 + 14i at 24° from a."]}, "run_times": {"this_property": ["r²SCAN single point with independent-particle optics (9 atoms, 300 k-points, 160 bands, k·p interpolation between the k-points): 3.4 min on 4 vCPUs (AMD EPYC)."]}}